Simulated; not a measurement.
{"formula": "CuSnIrS4", "space_group": "Imma", "property": "Bader charges", "method": {"name": "r²SCAN, with Bader's analysis of the density", "program": "our DFT code", "known_error": "In our tests on over 100 crystals, our DFT code's and VASP's mean charges of an element differed by 0.01 e in the median, and by about 0.3 e at most, in perchlorates, where our DFT code's match a calculation with all the electrons."}, "notes": ["Sites are numbered by element in the order of the structure's list, and are given only where an element's atoms differ by 0.05 e or more.", "A Bader charge is not an oxidation state: in a salt it's usually smaller, and in an alloy it also counts how the atoms share the space.", "Our own script averages the atoms' charges, and gives any maximum of the density on a bond between two like atoms of a non-metal or metalloid to those atoms.", "The values leave out spin–orbit coupling.", "The remaining notes are on the crystal's structure and ground state.", "r²SCAN puts Cu's and Ag's filled d levels too high, so such a compound's gap is typically 0.6 to 1.1 eV too narrow, and can close."], "values": {"mean_charges_e": {"Cu": 0.58, "Sn": 1.63, "Ir": 0.63, "S": -0.71}, "charges_of_unlike_sites_e": {"S1": -0.78, "S2": -0.64}, "mean_basin_volumes_Å3": {"Cu": 15.0, "Sn": 14.4, "Ir": 15.7, "S": 21.6}}, "structure": {"cell": {"a": 7.199, "b": 7.225, "c": 10.12}, "sites": [["Cu", "4e", 0, 0.25, 0.6223], ["Sn", "4c", 0.25, 0.25, 0.25], ["Ir", "4a", 0, 0, 0], ["S", "8h", 0, 0.0011, 0.7647], ["S", "8i", 0.2207, 0.25, 0.0003]], "relaxed_in": "r²SCAN", "starting_structure": "a calculated one from the Alexandria database"}, "ground_state": {"method": "r²SCAN", "program": "our DFT code", "energy_above_hull_meV_per_atom": 0, "magnetic_order": "none"}, "run_times": {"this_property": ["Our DFT code, r²SCAN single point with Bader charges (14 atoms, 144 k-points): 22 s on 4 vCPUs (AMD EPYC)."]}}